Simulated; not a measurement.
{"formula": "Li5Fe3Sn2O10", "space_group": "P-1", "property": "band gap", "method": {"name": "HSE06, without phonons or spin–orbit coupling, but for the values that name the coupling", "program": "dft", "known_error": "In our tests on 44 magnetic insulators of 3d metals, HSE06 missed the measured gap, mostly an edge of absorption, by 0.7 eV on average, and was usually too wide."}, "notes": ["Whether the gap is direct is judged in the zone of the magnetic cell, which is twice as large as the crystal's primitive cell and folds its bands.", "That is with the moments along c, and is only an estimate, since a magnet's band edges may be other states in the two methods.", "The remaining notes are on the crystal's structure and ground state.", "r²SCAN+U can choose the wrong magnetic order, or give one to a crystal that really has none."], "caution": "The crystal's structure or ground state is in some doubt; see the notes after the results.", "structure": {"cell": {"a": 5.147, "b": 5.294, "c": 7.991, "alpha": 71.97, "beta": 71.96, "gamma": 80.43}, "sites": [["Li", "1a", 0, 0, 0], ["Li", "2i", 0.4927, 0.9104, 0.7053], ["Li", "2i", 0.4959, 0.7386, 0.0859], ["Fe", "1h", 0.5, 0.5, 0.5], ["Fe", "2i", 0.0083, 0.809, 0.3912], ["Sn", "2i", 0.0069, 0.3979, 0.1982], ["O", "2i", 0.228, 0.6443, 0.9616], ["O", "2i", 0.2362, 0.0548, 0.1623], ["O", "2i", 0.239, 0.4359, 0.3612], ["O", "2i", 0.254, 0.8251, 0.5642], ["O", "2i", 0.2619, 0.2828, 0.7358]], "relaxed_in": "r²SCAN+U (U = 2.5 eV on Fe)", "starting_structure": "a calculated one from the Materials Project"}, "values": {"band_gap_eV": 1.65, "gap_type": "indirect", "least_direct_gap_eV": 1.71, "band_gap_with_spin_orbit_eV": 1.65, "sizes_of_the_largest_moments_within_atomic_spheres_μB": {"Fe": 4.0, "O": 0.16}}, "ground_state": {"method": "r²SCAN+U", "program": "dft", "energy_above_hull_meV_per_atom": 25, "band_gap_eV": 1.17, "band_gap_with_spin_orbit_eV": 1.16, "magnetic_order": "antiferromagnetic"}, "notes_on_the_results": {"notes": ["Spin–orbit coupling doesn't change the gap in r²SCAN+U on this structure, and so is taken not to change HSE06's.", "The remaining notes are on the crystal's structure and ground state.", "The lowest calculated mixture of competing phases rests on the fitted energy of Fe, with which that metal's compounds are usually off by 0.1 eV for each of its atoms, and seldom by over 0.3. Alloys and other metal-rich compounds of Fe are left out in r²SCAN+U, and one of them might lower the mixture."]}, "run_times": {"this_property": ["HSE06 single point with band energies, 2 runs (40 atoms, 24 k-points, bands at 5 k-points, spin-polarised): 1.7 to 3.8 min each on 16 vCPUs.", "PBEsol+U single point, 2 runs (40 atoms, 8 k-points, spin-polarised): 12 to 32 s each on 4 vCPUs (Intel Xeon).", "PBEsol+U search for the lowest filling of the orbitals (40 atoms, 8 k-points, spin-polarised, light settings): 2.3 min on 4 vCPUs (Intel Xeon).", "Together these used 1.7 vCPU-hours."]}}